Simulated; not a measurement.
{"material": "amorphous SiO₂/largely crystalline HfO₂ with an oxide layer of Ag", "family": "dipole layers between amorphous silica and largely crystalline hafnia", "design": {"dopant": "Ag", "codopant": null, "share": 50}, "added_cations_1e14_per_cm2": {"Ag": 7.26}, "method": "Learned potentials made this structure. NEP89 quenched the two films, and PET-MAD relaxed them, and then, with every mass set to 25 u, melted the middle of the stack at 5000 K, held it at 3200 K for 4.5 ps, cooled it to 1400 K in 9 ps and then to 100 K, and relaxed it. r²SCAN at 500 eV (PAW, Γ point, dipole correction) then relaxed it for up to 12 steps, towards 0.12 eV/Å. Atoms tagged 0 stayed where the potentials put them, and those tagged 2 moved as one body. The undoped stacks' and crystalline oxides' values were calculated beforehand in the DFT code, with the same PAW files. A threshold shift is the vacuum step of a blank, which is the same stack with a layer of HfO₂, less this stack's.", "check_against_measurements": "This method missed its check: for six elements, differences between mean shifts were 0.32 V off, where 0.25 was allowed and predicting no change gives 0.44. That supports a large change's direction, and not its size. The other quantities are unchecked. No measured shift was compared for Ag.", "limits": "There is no silicon channel, gate metal or fixed charge, and the layer was put at the interface by hand. The potentials have no explicit long-range electrostatics. PET-MAD's energies favour large dipoles more than r²SCAN's do, so it probably exaggerates differences between layers. The slab's free faces can set its gap. The melt's height is fixed by an assumed volume for each oxide, which the added thickness mostly repeats.", "note": "This is one small glass. Its step scatters from glass to glass by 0.6 to 1.2 V, depending on the layer, so only the mean of many is a prediction. A state's shares are as the DFT code divides it among the atoms, and another division would give other shares.", "zero_of_the_shifts": "The blank only adds HfO₂ to HfO₂, which should shift nothing, yet its vacuum step lies 0.26 ± 0.05 V from that of the stack with no layer, for an unknown cause. So the zero of these shifts is unsure by about that much, and those from the blank were mostly more negative than the measured ones.", "threshold_shift_of_all_cells_V": {"mean": -0.943, "standard_error": 0.082, "cells": 121, "mean_from_the_stack_with_no_layer": -0.669}, "r2SCAN": {"vacuum_step_hafnia_less_silica_eV": -0.176, "slab_gap_eV": 0.993, "highest_filled_state_shares": {"O": 0.43, "Si": 0.0, "Hf": 0.03, "Ag": 0.55}, "lowest_empty_state_shares": {"O": 0.34, "Si": 0.03, "Hf": 0.01, "Ag": 0.62}, "threshold_shift_V": -0.879, "largest_force_left_eV_per_angstrom": 0.352, "dopants": {"Ag": {"effective_coordination_number": 3.99, "oxygen_bond_angstrom": 2.402, "share_of_its_oxygens_on_Si": 0.66, "share_of_its_oxygens_on_Hf": 0.55}}, "Si_O_Si_bridges": 43, "oxygens_on_one_Si": 10, "O_O_bonds": 0}, "structure_from_the_learned_potentials": {"cell_angstrom": [10.5, 10.5, 29.0], "elements": "O Si O O O Si Si Si Si O O Si O O Si O O Si O O O Si O O O O O Si Si Si O O O O O Si O Si O Si O O O Si Si O O O Si Si O O Si O Si O O O O O O Si O O Si O O O O O O Si Hf O O Hf O Hf O Hf O O Hf O Hf O O O O O Hf Hf Hf O O Hf O O O Hf O Hf O Hf O O O O Hf Hf Hf Hf O Hf O O O Hf O O O O O Hf O Hf O O O O Hf O O O O Hf O O O O O Hf O O O Ag Ag Ag Ag Ag O Ag Ag O Ag O", "tags": "000101101000011110101101111000110100010111000001100111101000011001010111222211211122221111112221221122221111221112222112212122111112211121222211111111111111", "positions_angstrom": [[9.705, 2.914, 5.502], [5.353, 4.503, 6.913], [2.316, 9.972, 6.027], [5.972, 3.576, 10.692], [0.91, 6.389, 7.843], [9.091, 9.45, 11.082], [8.255, 9.741, 15.562], [0.956, 6.766, 6.244], [3.021, 6.864, 13.433], [6.154, 0.969, 8.109], [7.594, 1.298, 5.94], [10.492, 2.656, 8.653], [0.578, 3.699, 7.557], [5.997, 8.98, 9.239], [4.653, 2.5, 10.538], [1.5, 7.323, 10.202], [1.8, 9.898, 10.586], [9.18, 1.547, 6.279], [2.27, 8.082, 12.62], [6.654, 5.392, 6.534], [0.999, 3.735, 11.951], [7.756, 6.699, 16.094], [1.204, 1.643, 9.031], [4.252, 6.094, 17.615], [6.963, 1.904, 13.583], [5.245, 0.913, 10.719], [8.214, 8.235, 10.497], [7.882, 5.614, 7.539], [3.874, 9.891, 6.564], [2.011, 6.292, 9.029], [8.967, 4.668, 11.903], [6.37, 6.334, 10.177], [5.508, 2.968, 6.396], [2.903, 5.548, 12.45], [10.183, 0.298, 5.929], [0.75, 9.684, 6.492], [4.953, 0.424, 5.861], [7.034, 7.817, 9.435], [9.308, 1.839, 7.878], [2.395, 4.375, 11.436], [10.339, 8.73, 11.858], [3.531, 3.192, 11.475], [0.666, 5.363, 5.42], [6.073, 1.426, 6.543], [3.725, 6.947, 6.726], [9.153, 5.271, 6.695], [5.13, 4.514, 8.534], [2.23, 4.912, 9.885], [9.92, 3.408, 11.648], [10.303, 4.247, 6.236], [4.221, 5.457, 6.269], [9.815, 3.127, 10.03], [0.855, 0.089, 9.449], [9.632, 9.916, 16.365], [6.31, 4.774, 9.612], [3.804, 10.355, 8.128], [9.818, 10.477, 10.025], [2.442, 7.147, 5.79], [4.506, 8.368, 6.489], [0.769, 9.697, 8.126], [0.193, 8.203, 6.027], [8.24, 1.077, 13.068], [8.062, 10.489, 11.816], [7.91, 7.113, 8.19], [4.909, 0.551, 9.078], [7.845, 6.468, 17.736], [7.689, 4.542, 8.76], [4.132, 2.111, 9.076], [3.37, 6.848, 8.322], [6.19, 6.268, 15.92], [2.537, 6.62, 14.971], [1.376, 8.478, 11.326], [0.923, 6.566, 23.141], [0.914, 2.564, 21.573], [0.922, 5.09, 21.757], [4.421, 1.312, 23.153], [7.95, 9.026, 18.137], [2.705, 9.936, 17.931], [2.672, 5.416, 23.573], [0.813, 2.51, 19.36], [6.768, 10.279, 16.065], [6.222, 1.242, 19.707], [6.17, 3.976, 22.047], [6.172, 0.164, 23.58], [0.919, 1.309, 23.153], [7.918, 10.343, 21.759], [4.284, 0.744, 18.148], [2.922, 9.108, 19.772], [2.719, 3.205, 19.783], [2.611, 6.508, 19.674], [6.107, 5.006, 18.068], [4.577, 2.437, 19.318], [7.921, 6.565, 23.144], [4.417, 7.813, 21.566], [0.921, 10.344, 21.752], [9.613, 5.022, 18.052], [2.669, 2.606, 23.528], [7.916, 2.566, 21.567], [7.979, 1.007, 17.963], [9.753, 10.237, 18.354], [6.173, 7.855, 23.521], [7.92, 1.314, 23.152], [4.422, 10.34, 21.764], [2.671, 3.974, 22.052], [9.692, 1.268, 19.723], [5.029, 3.368, 17.555], [4.808, 8.593, 17.738], [7.828, 3.85, 17.881], [6.17, 9.227, 22.049], [9.67, 9.23, 22.037], [7.866, 7.614, 19.516], [4.255, 7.349, 16.041], [8.036, 8.106, 15.336], [4.421, 6.56, 23.148], [2.664, 7.858, 23.518], [9.663, 2.61, 23.529], [7.916, 7.815, 21.558], [0.836, 7.391, 19.406], [8.662, 0.01, 14.193], [9.672, 5.421, 23.571], [4.42, 5.089, 21.758], [0.602, 6.299, 17.68], [9.671, 7.861, 23.508], [4.331, 7.481, 19.464], [4.417, 2.562, 21.568], [2.669, 9.226, 22.043], [0.916, 8.873, 18.037], [9.626, 3.785, 19.87], [9.531, 6.369, 19.655], [1.296, 0.861, 18.259], [6.289, 10.255, 18.282], [9.672, 0.166, 23.569], [6.171, 5.414, 23.572], [9.679, 8.921, 19.949], [6.098, 6.412, 19.563], [7.95, 2.407, 19.413], [2.666, 0.164, 23.572], [6.146, 8.988, 19.94], [7.92, 5.093, 21.756], [0.923, 7.815, 21.555], [6.168, 2.607, 23.522], [9.669, 3.978, 22.052], [6.112, 3.802, 19.857], [0.495, 3.584, 17.72], [4.567, 7.297, 13.827], [2.454, 4.771, 17.645], [7.739, 1.435, 9.831], [4.761, 10.2, 15.212], [6.047, 6.778, 12.359], [6.388, 2.318, 15.83], [3.051, 9.103, 16.042], [0.611, 7.765, 15.855], [6.835, 4.045, 12.992], [8.957, 5.639, 15.809], [9.112, 5.257, 13.837], [9.444, 2.083, 12.503]]}, "structure_after_r2SCAN": {"cell_angstrom": [10.5, 10.5, 29.0], "elements": "O Si O O O Si Si Si Si O O Si O O Si O O Si O O O Si O O O O O Si Si Si O O O O O Si O Si O Si O O O Si Si O O O Si Si O O Si O Si O O O O O O Si O O Si O O O O O O Si Hf O O Hf O Hf O Hf O O Hf O Hf O O O O O Hf Hf Hf O O Hf O O O Hf O Hf O Hf O O O O Hf Hf Hf Hf O Hf O O O Hf O O O O O Hf O Hf O O O O Hf O O O O Hf O O O O O Hf O O O Ag Ag Ag Ag Ag O Ag Ag O Ag O", "tags": "000101101000011110101101111000110100010111000001100111101000011001010111222211211122221111112221221122221111221112222112212122111112211121222211111111111111", "positions_angstrom": [[9.705, 2.914, 5.502], [5.353, 4.503, 6.913], [2.316, 9.972, 6.027], [5.976, 3.582, 10.691], [0.91, 6.389, 7.843], [9.149, 9.372, 11.093], [9.042, 10.11, 15.41], [0.956, 6.766, 6.244], [3.384, 6.972, 13.25], [6.154, 0.969, 8.109], [7.594, 1.298, 5.94], [10.492, 2.656, 8.653], [0.578, 3.699, 7.557], [6.061, 9.007, 9.256], [4.663, 2.514, 10.53], [1.521, 7.332, 10.189], [1.842, 9.919, 10.562], [9.18, 1.547, 6.279], [2.441, 8.132, 12.54], [6.654, 5.392, 6.534], [0.983, 3.883, 11.938], [8.456, 7.133, 15.732], [1.204, 1.643, 9.031], [5.235, 6.416, 17.164], [7.008, 1.769, 13.445], [5.259, 0.922, 10.707], [8.244, 8.16, 10.535], [7.882, 5.614, 7.539], [3.874, 9.891, 6.564], [2.011, 6.292, 9.029], [8.915, 4.812, 11.764], [6.354, 6.343, 10.152], [5.508, 2.968, 6.396], [3.024, 5.593, 12.399], [10.183, 0.298, 5.929], [0.75, 9.684, 6.492], [4.953, 0.424, 5.861], [7.034, 7.782, 9.458], [9.308, 1.839, 7.878], [2.439, 4.426, 11.43], [10.422, 8.687, 11.853], [3.516, 3.186, 11.461], [0.666, 5.363, 5.42], [6.073, 1.426, 6.543], [3.725, 6.947, 6.726], [9.153, 5.271, 6.695], [5.13, 4.514, 8.534], [2.257, 4.916, 9.868], [9.925, 3.59, 11.518], [10.303, 4.247, 6.236], [4.221, 5.457, 6.269], [9.867, 3.335, 9.925], [0.865, 0.086, 9.448], [10.46, 10.464, 16.083], [6.308, 4.791, 9.618], [3.804, 10.355, 8.128], [9.831, 10.438, 10.036], [2.442, 7.147, 5.79], [4.506, 8.368, 6.489], [0.769, 9.697, 8.126], [0.193, 8.203, 6.027], [8.382, 1.119, 12.919], [8.112, 10.377, 11.856], [7.91, 7.113, 8.19], [4.909, 0.551, 9.078], [8.258, 6.853, 17.334], [7.689, 4.542, 8.76], [4.127, 2.108, 9.074], [3.37, 6.848, 8.322], [6.949, 7.079, 15.092], [3.143, 6.873, 14.862], [1.464, 8.492, 11.307], [1.721, 6.834, 22.804], [1.712, 2.832, 21.236], [1.72, 5.357, 21.42], [5.218, 1.58, 22.816], [8.802, 9.347, 17.827], [3.55, 10.184, 17.565], [3.47, 5.683, 23.236], [1.623, 2.797, 19.031], [7.487, 10.44, 15.856], [7.018, 1.509, 19.399], [6.968, 4.243, 21.71], [6.97, 0.432, 23.243], [1.717, 1.577, 22.816], [8.716, 10.61, 21.422], [5.068, 1.031, 17.849], [3.687, 9.378, 19.451], [3.504, 3.523, 19.469], [3.405, 6.775, 19.229], [6.86, 5.268, 17.906], [5.337, 2.668, 19.045], [8.719, 6.833, 22.807], [5.215, 8.081, 21.229], [1.718, 10.612, 21.415], [10.408, 5.263, 17.645], [3.467, 2.874, 23.191], [8.714, 2.833, 21.231], [8.73, 1.344, 17.619], [10.608, 10.541, 18.058], [6.971, 8.123, 23.184], [8.718, 1.582, 22.815], [5.22, 10.608, 21.428], [3.468, 4.241, 21.715], [10.483, 1.559, 19.391], [5.731, 3.672, 17.316], [5.464, 8.916, 17.446], [8.578, 4.179, 17.576], [6.968, 9.495, 21.712], [10.468, 9.498, 21.701], [8.631, 7.9, 19.174], [4.978, 7.708, 15.605], [9.14, 8.477, 15.128], [5.219, 6.828, 22.811], [3.462, 8.126, 23.182], [10.461, 2.877, 23.192], [8.714, 8.083, 21.222], [1.612, 7.668, 19.032], [9.257, 0.408, 14.014], [10.47, 5.688, 23.234], [5.218, 5.357, 21.421], [1.379, 6.56, 17.318], [10.469, 8.128, 23.172], [5.115, 7.768, 19.14], [5.215, 2.829, 21.231], [3.467, 9.494, 21.707], [1.741, 9.146, 17.647], [10.433, 4.074, 19.515], [10.247, 6.649, 19.194], [2.152, 1.134, 18.003], [7.051, 10.531, 17.975], [10.47, 0.433, 23.232], [6.969, 5.682, 23.235], [10.518, 9.172, 19.61], [6.861, 6.667, 19.379], [8.741, 2.691, 19.093], [3.464, 0.431, 23.235], [6.934, 9.246, 19.588], [8.718, 5.36, 21.419], [1.721, 8.082, 21.218], [6.966, 2.874, 23.186], [10.467, 4.245, 21.715], [6.9, 4.038, 19.572], [1.258, 3.818, 17.356], [4.945, 7.405, 13.343], [3.305, 5.073, 17.205], [7.745, 1.32, 9.836], [5.452, 10.819, 14.533], [6.982, 6.756, 12.651], [7.085, 2.481, 15.881], [3.984, 9.526, 15.588], [1.195, 8.12, 15.504], [7.014, 3.956, 13.147], [9.582, 5.938, 15.552], [9.344, 5.393, 13.638], [9.345, 2.223, 12.178]]}, "run_times": ["melt and quench of 2 cells with the learned potential PET-MAD, 64 runs (156 atoms): 2,082 to 5,046 s each on 4 vCPUs (AMD EPYC, Intel Xeon).", "r²SCAN relaxation, 124 runs (156 atoms): 103 to 966 s each on 16 vCPUs (AMD EPYC, Intel Xeon).", "HSE06 single point, 4 runs (156 atoms): 426 to 676 s each on 16 vCPUs (AMD EPYC, Intel Xeon)."]}